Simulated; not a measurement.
{"formula": "Ca2Au8Sn", "space_group": "C2/m", "property": "Bader charges", "method": {"name": "r²SCAN, with Bader's analysis of the density", "program": "our DFT code", "known_error": "In our tests on over 100 crystals, our DFT code's and VASP's mean charges of an element differed by 0.01 e in the median, and by about 0.3 e at most, in perchlorates, where our DFT code's match a calculation with all the electrons."}, "notes": ["Sites are numbered by element in the order of the structure's list, and are given only where an element's atoms differ by 0.05 e or more.", "A Bader charge is not an oxidation state: in a salt it's usually smaller, and in an alloy it also counts how the atoms share the space.", "Our own script averages the atoms' charges, and gives any maximum of the density on a bond between two like atoms of a non-metal or metalloid to those atoms.", "Electrons between the atoms, as in an electride, count as an atom's unless the density has a maximum there.", "The values leave out spin–orbit coupling."], "values": {"mean_charges_e": {"Ca": 1.45, "Au": -0.4, "Sn": 0.31}, "charges_of_unlike_sites_e": {"Au1": -0.55, "Au2": -0.43, "Au3": -0.32}, "mean_basin_volumes_Å3": {"Ca": 13.2, "Au": 22.0, "Sn": 23.2}}, "structure": {"cell": {"a": 16.097, "b": 5.723, "c": 5.003, "beta": 101.48}, "sites": [["Ca", "4i", 0.3825, 0, 0.4205], ["Au", "4g", 0, 0.2598, 0], ["Au", "4i", 0.18, 0, 0.6144], ["Au", "8j", 0.1764, 0.2462, 0.1191], ["Sn", "2c", 0, 0, 0.5]], "relaxed_in": "r²SCAN", "starting_structure": "a calculated one from the Alexandria database"}, "ground_state": {"method": "r²SCAN", "program": "our DFT code", "energy_above_hull_meV_per_atom": 45, "magnetic_order": "none"}, "run_times": {"this_property": ["Our DFT code, r²SCAN single point with Bader charges (11 atoms, 432 k-points): 38 s on 16 vCPUs (Intel Xeon)."]}}